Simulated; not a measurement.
{"formula": "Ca12Co7FeO24", "space_group": "P2", "property": "magnetic ground state among collinear orders", "method": {"name": "r²SCAN+U (U = 2.3 eV on Co and 2.5 eV on Fe)", "program": "dft", "known_error": "On oxides and halides with a U in our tests, it told rightly whether a magnet has a net moment or is an antiferromagnet in 158 of 184, missed measured ordered moments by 0.3 μB on average, and gave an order to 10 of 11 that really have none. Its competing phases and elements may have used any of our builds. Put on one zero, their energies agreed within 0.13 meV per atom in nine of ten, but about one magnetic run in fifty ended in another state."}, "notes": ["The moments are spins alone, and a site's is that within a sphere whose radius is about 0.4 of its atom's shortest bond.", "A label such as Co1 counts that element's sites, in the structure's order.", "In our tests on oxides, the gap in r²SCAN with a U missed measured ones by 0.5 eV on average, and was about as often too wide as too narrow."], "caution": "Some of these results are doubtful; see the notes after them.", "values": {"magnetic_order": "ferrimagnetic", "kind_of_order_is_decided_in_this_method": false, "net_moment_μB_per_formula_unit": 1.0, "magnetisation_T": 0.024, "site_moments_μB": {"Co1": 2.94, "Co2": -2.93, "Co3": -2.93, "Fe": 3.93, "O1": 0.12, "O2": -0.12, "O3": -0.12, "O4": 0.12, "O5": -0.16, "O6": 0.12, "O7": 0.16, "O8": -0.16, "O9": 0.11, "O10": -0.12, "O11": -0.12, "O12": 0.11}, "list_of_orders": [{"order": "spins opposed in none of the Co1–Fe pairs at 5.20 Å, half of the Co1–Co3 pairs at 5.42 Å and half of the Co2–Fe pairs at 5.45 Å", "energy_meV_per_magnetic_atom": -1.3}, {"order": "the ground state's order (spins opposed in none of the Co1–Fe pairs at 5.20 Å, all of the Co1–Co3 pairs at 5.42 Å and all of the Co2–Fe pairs at 5.45 Å)", "energy_meV_per_magnetic_atom": -0.8}, {"order": "spins opposed in all of the Co1–Fe pairs at 5.20 Å, half of the Co1–Co3 pairs at 5.42 Å and half of the Co2–Fe pairs at 5.45 Å", "energy_meV_per_magnetic_atom": -0.7}, {"order": "parallel spins", "energy_meV_per_magnetic_atom": 0}]}, "structure": {"cell": {"a": 6.254, "b": 9.066, "c": 8.692, "beta": 93.52}, "sites": [["Ca", "1a", 0, 0, 0], ["Ca", "1b", 0, 0.5006, 0.5], ["Ca", "1c", 0.5, 0.7674, 0], ["Ca", "1d", 0.5, 0.2652, 0.5], ["Ca", "2e", 0.1295, 0.8167, 0.6866], ["Ca", "2e", 0.1312, 0.3162, 0.1881], ["Ca", "2e", 0.3685, 0.9505, 0.3123], ["Ca", "2e", 0.369, 0.4502, 0.8137], ["Co", "1a", 0, 0.6277, 0], ["Co", "1b", 0, 0.1279, 0.5], ["Co", "1c", 0.5, 0.1392, 0], ["Co", "2e", 0.25, 0.1338, 0.7501], ["Co", "2e", 0.249, 0.6341, 0.25], ["Fe", "1d", 0.5, 0.635, 0.5], ["O", "2e", 0.0406, 0.5685, 0.7725], ["O", "2e", 0.0404, 0.0694, 0.2718], ["O", "2e", 0.1591, 0.2975, 0.6248], ["O", "2e", 0.1588, 0.797, 0.1245], ["O", "2e", 0.2168, 0.2327, 0.9417], ["O", "2e", 0.2123, 0.7335, 0.4411], ["O", "2e", 0.2845, 0.5352, 0.0585], ["O", "2e", 0.2833, 0.0353, 0.5584], ["O", "2e", 0.343, 0.4697, 0.3752], ["O", "2e", 0.3411, 0.9702, 0.8753], ["O", "2e", 0.4597, 0.1981, 0.228], ["O", "2e", 0.4599, 0.6997, 0.7245]], "relaxed_in": "r²SCAN+U (U = 2.3 eV on Co and 2.5 eV on Fe)", "starting_structure": "a calculated one from the Materials Project"}, "ground_state": {"method": "r²SCAN+U", "program": "dft", "energy_above_hull_meV_per_atom": 21}, "notes_on_the_results": {"notes": ["By their coarse meshes of k-points, the list's energies can be several meV off.", "The magnetic order is undecided, since the lowest states are too close to rank with confidence. One of them has opposed spins and no net moment, and the values are for another. Spins are parallel out to 5.20 Å, and opposed in all of the Co1–Co3 pairs at 5.42 Å and in all of the Co2–Fe pairs at 5.45 Å.", "No state is clearly lower than this one, of those found from 40 collinear starts. The list's distances and energies, per magnetic atom, are from rougher runs with fewer k-points, on the structure relaxed from parallel spins. With the full k-points, and relaxed only where that promised a gain, this state lies 0.8 meV per magnetic atom below parallel spins. Relaxing this order promised next to no gain, so its structure is the one to which the parallel start relaxed. The gap depends on the order: in r²SCAN+U and on the same k-points, another state, with opposed spins and no net moment, has a gap that is 0.07 eV wider. In the rougher runs, an opposed order at +1.3 meV per magnetic atom has a gap in r²SCAN+U that is 0.20 eV wider than parallel spins'. The list leaves out further states, from −0.4 up. The atoms that count as magnetic here are 3/7 of the Co and all of the Fe.", "The electrons with a U may settle in several states, and this is the lowest that a search found in this cell. A run that starts from free atoms' orbitals, with high parallel spins, ends instead in a metal. That lies 121 meV per atom above the lowest state that a search of the orbitals finds, with both on a starting guess that a learned potential had relaxed and DFT hadn't."]}}